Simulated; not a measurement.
{"formula": "CaAu4Zn6", "space_group": "P-6m2", "property": "orbital make-up of the electronic states", "method": {"name": "r²SCAN, with Löwdin's projections of the states", "program": "our DFT code", "known_error": "In our tests on 61 crystals, our DFT code and VASP agreed within 0.05 eV on a centre and 1 point on a share nine times in ten, but another choice of orbitals often changes a share by 10 to 60% of itself, and typically moves a centre by 0.1 eV, or by 0.3 for an early metal's d and 0.7 for a metal's p."}, "notes": ["Our DFT code projects the states on free atoms' orbitals, made orthogonal by Löwdin's method, and our own script averages over energy, so counts and shares are approximate.", "A shell's centre is the mean energy of the middle 80% of its filled states, over all its element's atoms, and its marks are the means around their 10% and 90% points. Its count includes its share of the bonds, so a formally empty shell has one too.", "In our tests against measurement (in arXiv:1505.05245 and arXiv:2007.11150), r²SCAN put the d states of Zn and Cd 1.6 to 3.2 eV too high.", "Energies are from the Fermi level, and states are counted down to −12 eV, or −17 for Zn 3d. A shell may have gaps between its marks, so its centre is a mean and needn't be a level. Weight in a distant band can pull a mark far out, and the centre too.", "Densities of states are of both spins, and are converged to about 5%, except beside narrow peaks and in dips. Those at the Fermi level are averaged over about 0.1 eV, so beside a steep edge they take in its tail.", "The empty d shell of Ca is projected on for the shares, and not for the counts.", "The d shell of Ca is wide enough to take in part of the neighbours' states, so its weight at the Fermi level can be too high.", "These states are calculated without spin–orbit coupling, which would split Au 5d."], "caution": "Some of these results are doubtful; see the notes after them.", "structure": {"cell": {"a": 7.37, "c": 4.152}, "sites": [["Ca", "1a", 0, 0, 0], ["Au", "1c", "1/3", "2/3", 0], ["Au", "3k", 0.803, 0.197, 0.5], ["Zn", "3j", 0.5381, 0.4619, 0], ["Zn", "3k", 0.2044, 0.7956, 0.5]], "relaxed_in": "r²SCAN", "starting_structure": "a calculated one from the Alexandria database"}, "values": {"filled_shells": {"Au 5d": {"electrons_per_atom": 9.8, "centre_eV": -5.1, "lower_mark_eV": -7.0, "upper_mark_eV": -4.0}, "Zn 3d": {"electrons_per_atom": 10.0, "centre_eV": -7.6, "lower_mark_eV": -8.0, "upper_mark_eV": -6.7}}, "states_at_the_fermi_level_per_eV_per_atom": 0.34, "mean_states_per_eV_per_atom_in_ranges_from_the_fermi_level": {"−1.5 to 0 eV": 0.3, "−0.3 to 0 eV": 0.35, "0 to 0.3 eV": 0.33, "0 to 1.5 eV": 0.29}, "shares_at_the_fermi_level_percent": {"Ca 3d": 13, "Au 5d": 7, "Zn 3d": 1, "the rest": 79}, "states_at_the_fermi_level_per_eV_per_atom_of_its_element": {"Ca 3d": 0.49, "Au 5d": 0.061, "Zn 3d": 0.006}}, "ground_state": {"method": "r²SCAN", "program": "our DFT code", "energy_above_hull_meV_per_atom": 4, "magnetic_order": "none"}, "notes_on_the_results": {"notes": ["Within 1.5 eV of the Fermi level the density of states, per eV and atom and averaged over about 0.1 eV, is highest (0.36) at −0.10 eV. Within 1.5 eV of the Fermi level it is lowest (0.22) at +1.35 eV.", "The rest of the states lies in shells that aren't named, such as most elements' outer s, or in no orbital, as between the atoms. At the Fermi level it is so large that the named shells are a poor description. Most metals' empty p shells aren't projected on, so their neighbours' counts and shares take in part of that weight."]}, "run_times": {"this_property": ["Our DFT code, r²SCAN single point with density of states, 2 runs (11 atoms, 324 k-points, 1,936-point k-mesh for the density of states): 24 to 34 s each on 16 vCPUs (AMD EPYC).", "Of these, the runs added for the analysis of the shells (methods run: r²SCAN) used 6.4 vCPU-minutes.", "Of these, the runs added for the analysis of the Fermi level (methods run: r²SCAN) used 9.1 vCPU-minutes.", "A calculation may also rest on runs that weren't added for it."]}}